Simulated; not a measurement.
{"formula": "Sc2S3", "space_group": "C2/m", "property": "dielectric response", "method": {"name": "r²SCAN perturbation theory, at 0 K", "program": "dft", "known_error": "In our tests against measurements, in r²SCAN, electronic permittivities over 5, in transition metals' compounds, were typically 16% too high (12 crystals), and static ones from 20 to 40 were 16% off (20, mostly measured at room temperature)."}, "notes": ["In our tests on crystals that have gaps under 1.5 eV and no Pb or Bi, the electronic permittivity was up to 40% off.", "The indices and the reflectance, at normal incidence, hold well below the gap and above the vibrations, and the polarisability is by Clausius and Mossotti's relation. A single permittivity is a mean over directions, and the single index and the reflectance follow from the mean electronic permittivity. The principal indices are listed lowest first, and the birefringence is their spread.", "Tensors have x along a and y in the plane of a and b, and a Born tensor is that of the atom at its site's listed position, with a row for each direction of the field. An element's sites are numbered in the structure's order.", "The listed frequencies are harmonic, at Γ and transverse, with each degenerate set given once. Stability away from Γ wasn't calculated.", "The remaining notes are on the crystal's structure and ground state.", "The gap in r²SCAN is typically 20 to 30% too narrow, by our tests."], "caution": "Some of these results are doubtful; see the notes after them.", "values": {"static_permittivity": 20.7, "electronic_permittivity": 7.14, "ionic_permittivity": 13.6, "refractive_index": 2.67, "principal_refractive_indices": [2.607, 2.698, 2.709], "birefringence": 0.102, "reflectance_below_the_gap": 0.207, "electronic_polarisability_Å3_per_formula_unit": 17.1, "static_permittivity_tensor": [[21.9, 0, 0.2], [0, 19.9, 0], [0.2, 0, 20.4]], "electronic_permittivity_tensor": [[7.34, 0, 0.02], [0, 7.28, 0], [0.02, 0, 6.8]], "born_charges_e": [{"site": "Sc1", "mean": 3.7, "tensor": [[5.26, 0, 0.18], [0, 3.28, 0], [-0.08, 0, 2.56]]}, {"site": "Sc2", "mean": 4.54, "tensor": [[3.59, 0, 0.02], [0, 3.47, 0], [0.01, 0, 6.54]]}, {"site": "Sc3", "mean": 3.67, "tensor": [[3.75, 0, -0.1], [0, 4.72, 0], [0.1, 0, 2.54]]}, {"site": "S1", "mean": -2.52, "tensor": [[-2.94, 0, 0.97], [0, -2.31, 0], [0.89, 0, -2.32]]}, {"site": "S2", "mean": -2.63, "tensor": [[-2.62, 0.3, -0.48], [0.28, -2.89, 0.81], [-0.48, 0.79, -2.39]]}], "infrared_active_frequencies_cm-1": [128, 157, 158, 189, 196, 206, 232, 242, 242, 263, 282, 295, 300, 319, 356], "permittivity_that_each_adds": [0.98, 0.41, 0.21, 2.95, 1.62, 1.18, 0.12, 2.47, 1.84, 0.58, 0.54, 0.02, 0.35, 0.2, 0.13], "other_optical_frequencies_cm-1": [142, 188, 198, 226, 238, 241, 257, 262, 291, 302, 308, 337], "highest_polar_longitudinal_frequency_cm-1": 397}, "structure": {"cell": {"a": 6.404, "b": 11.076, "c": 6.37, "beta": 109.55}, "sites": [["Sc", "2a", 0, 0, 0], ["Sc", "2d", 0, 0.5, 0.5], ["Sc", "4g", 0, 0.3328, 0], ["S", "4i", 0.2622, 0, 0.7556], ["S", "8j", 0.2487, 0.338, 0.7595]], "relaxed_in": "r²SCAN", "starting_structure": "a calculated one from the Materials Project"}, "ground_state": {"method": "r²SCAN", "program": "dft", "energy_above_hull_meV_per_atom": 0, "magnetic_order": "none"}, "notes_on_the_results": {"notes": ["The k-mesh may be coarse for the vibrations. It wasn't refined further, since a small error in their forces would change the static permittivity by under 4%.", "Of the 13.6 that the ions add to the mean permittivity, 2.95 comes from the vibration at 189 cm⁻¹ (kinetic energy 69% Sc and 31% S), 2.47 from that at 242 cm⁻¹ (67% S and 33% Sc) and 1.84 from that at 242 cm⁻¹ (74% S and 26% Sc). The lowest vibration that adds 0.1 or more is at 128 cm⁻¹ (78% Sc and 22% S), and adds 0.98. The polar vibrations' mean frequency, weighted by what each adds and taken over inverse squares, is 201 cm⁻¹.", "The lowest optical vibration's kinetic energy is 78% Sc and 22% S, and the highest one's 75% Sc and 25% S.", "The structure's symmetry forbids piezoelectricity."]}, "run_times": {"this_property": ["r²SCAN DFPT Γ-point phonons, permittivity and Born charges with their ground state (10 atoms, 80 k-points, further k-points of its own for the field's response): 44 s on 16 vCPUs (AMD EPYC)."]}}